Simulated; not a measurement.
{"formula": "W10Si3B3", "space_group": "Fmm2", "property": "electric field gradients and quadrupole couplings", "method": {"name": "r²SCAN", "program": "dft", "known_error": "In our tests on 74 crystals, 83 quadrupole couplings of various elements lay typically 10% from the measured ones, and within 25% four times in five, though small ones can be far off."}, "notes": ["The gradients are for atoms at rest. Vzz is the tensor's principal value of largest size. A coupling is the size of eQVzz/h, for the isotope's tabulated quadrupole moment Q (Stone, IAEA, INDC(NDS)-0833, 2021). A site's number counts its element's sites in the structure's order.", "Spin–orbit coupling is left out, which can move the gradients at and beside W. In our tests it moved some heavy elements' by next to nothing, and Bi's in Bi₂Se₃ by over half.", "We haven't compared a gradient at W1, W2, W3 and W4 with measurement, so the known error doesn't cover it."], "caution": "Some of these results are doubtful; see the notes after them.", "structure": {"cell": {"a": 8.618, "b": 11.075, "c": 8.774}, "sites": [["W", "8c", 0, 0.1411, 0], ["W", "8c", 0, 0.1449, 0.3076], ["W", "8d", 0.243, 0, 0.9073], ["W", "16e", 0.1713, 0.1424, 0.6659], ["Si", "4a", 0, 0, 0.5312], ["Si", "8b", 0.25, 0.25, 0.4142], ["B", "4a", 0, 0, 0.7907], ["B", "8d", 0.1239, 0, 0.1578]], "relaxed_in": "r²SCAN", "starting_structure": "a calculated one from the Alexandria database"}, "values": {"sites": {"W1": {"Vzz_1e21_V_per_m2": -9.55, "asymmetry": 0.32}, "W2": {"Vzz_1e21_V_per_m2": -8.07, "asymmetry": 0.22}, "W3": {"Vzz_1e21_V_per_m2": -11.9, "asymmetry": 0.53}, "W4": {"Vzz_1e21_V_per_m2": -12.8, "asymmetry": 0.42}, "Si1": {"Vzz_1e21_V_per_m2": 2.1, "asymmetry": 0.9}, "Si2": {"Vzz_1e21_V_per_m2": 1.88, "asymmetry": 0.09}, "B1": {"Vzz_1e21_V_per_m2": -0.5, "asymmetry": 0.85, "Vzz_axis": "along a", "isotope": "11B", "quadrupole_coupling_size_MHz": 0.489, "highest_NQR_line_MHz": 0.272}, "B2": {"Vzz_1e21_V_per_m2": 0.53, "asymmetry": 0.11, "Vzz_axis": "towards a neighbouring B", "isotope": "11B", "quadrupole_coupling_size_MHz": 0.518, "highest_NQR_line_MHz": 0.26}}}, "ground_state": {"method": "r²SCAN", "program": "dft", "energy_above_hull_meV_per_atom": 64, "magnetic_order": "none"}, "notes_on_the_results": {"notes": ["By Löwdin's projections, B1's p orbital along the axis of Vzz holds 0.97 electrons, and the two across it 0.90 each on average; B2's p orbital along the axis of Vzz holds 0.84 electrons, and the two across it 0.95 each on average. These counts move charge from anions to cations, so they compare only between sites with like neighbours, and to about 0.03 electron. In our tests an imbalance of under 0.2 electron followed the gradient poorly.", "At W1, W2, W3, W4, Si1 and Si2, a coarser mesh of k-points may change the gradient by up to a quarter, or by 0.04 × 10²¹ V/m² where it is small.", "Where the asymmetry is near 1, Vzz's sign and axis say little."]}, "run_times": {"this_property": ["r²SCAN single point with electric field gradients, 2 runs (16 atoms): 14 s (432 k-points) and 22 s (972 k-points) on 16 vCPUs (AMD EPYC).", "r²SCAN single point (16 atoms, 432 k-points): 30 s on 16 vCPUs (Intel Xeon).", "Together these used 18 vCPU-minutes."]}}